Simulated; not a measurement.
{"formula": "ScAlB4", "space_group": "Cmmm", "property": "relaxed structure and formation energy", "method": {"name": "r²SCAN", "program": "dft", "known_error": "On alloys and other crystals with few anions or none in our tests, it missed measured formation enthalpies by 0.05 eV per atom and volumes by 1.5% on average. Its competing phases and elements may have used any of our builds. Put on one zero, their energies agreed within 0.13 meV per atom in nine of ten, but about one magnetic run in fifty ended in another state."}, "notes": ["A learned potential took the relaxation's first steps, and DFT finished it. No distortion of lower symmetry was looked for, except any that an order of spins or orbitals brings, so the crystal may be unstable against one.", "The hull is built from a list of measured and predicted phases of these elements, in the same method. Most of those were relaxed by a learned potential and then loosely by DFT, which in a few left the potential's cell as it was.", "In our tests the cohesive energies of 22 transition metals missed by 0.4 eV per atom on average, and a compound carries its elements' errors in proportion.", "The states at the Fermi level are averaged over about 0.1 eV.", "A label such as B1 counts that element's sites, in the structure's order.", "The formation energy is relative to hcp Sc (ferromagnetic in r²SCAN, unlike the real metal; the moments lower that metal by about 40 meV per Sc atom), fcc Al and α-rhombohedral B."], "values": {"formation_energy_eV_per_atom": -0.531, "energy_above_hull_meV_per_atom": 5, "cohesive_energy_eV_per_atom": 5.93, "band_gap_eV": 0.0, "states_at_fermi_level_per_eV_per_atom": 0.14, "unenhanced_sommerfeld_coefficient_mJ_per_K2_per_mol_of_atoms": 0.33, "density_g_per_cm3": 3.41, "volume_Å3_per_atom": 9.34, "magnetic_order": "none", "dimensions_of_bonding": 3, "is_polar": false, "nearest_neighbours_Å": {"B–B": 1.68, "Al–B": 2.23, "Sc–B": 2.53}, "neighbours": {"Sc": "14 B (2 at 2.53, 8 at 2.64 and 4 at 2.67 Å), 4 Al (2 at 2.94 and 2 at 3.04 Å) and 5 Sc (2 at 3.40, 1 at 3.66 and 2 at 3.71 Å)", "Al": "10 B (2 at 2.23, 4 at 2.27 and 4 at 2.31 Å), 1 Al at 2.61 Å and 4 Sc (2 at 2.94 and 2 at 3.04 Å)", "B1": "3 B (1 at 1.72 and 2 at 1.85 Å), 2 Al at 2.23 Å and 4 Sc at 2.64 Å", "B2": "3 B (2 at 1.72 and 1 at 1.73 Å), 4 Al at 2.31 Å and 2 Sc at 2.53 Å", "B3": "3 B (1 at 1.68, 1 at 1.72 and 1 at 1.85 Å), 2 Al at 2.27 Å and 4 Sc (2 at 2.64 and 2 at 2.67 Å)"}, "lowest_mixture_of_other_formulas": [{"formula": "Sc2AlB6", "space_group": "Pbam", "share_of_atoms": 0.75, "formation_energy_eV_per_atom": -0.693, "structure_is_from": "OQMD"}, {"formula": "Al23B50", "space_group": "P-1", "share_of_atoms": 0.243, "formation_energy_eV_per_atom": -0.065, "structure_is_from": "the Materials Project"}, {"formula": "Al", "share_of_atoms": 0.007}], "energy_above_that_mixture_meV_per_atom": 5}, "structure": {"cell": {"a": 7.198, "b": 9.147, "c": 3.405}, "sites": [["Sc", "4i", 0, 0.2003, 0], ["Al", "4g", 0.3187, 0, 0], ["B", "4h", 0.1195, 0, 0.5], ["B", "4j", 0, 0.4053, 0.5], ["B", "8q", 0.224, 0.3395, 0.5]], "relaxed_in": "r²SCAN", "before_relaxation": {"source": "a calculated one, made by putting other elements into a structure from the Materials Project or the Crystallography Open Database and relaxing it with the learned potential PET-OMat", "space_group": "Cmmm", "cell": {"a": 7.214, "b": 9.153, "c": 3.415}, "sites": [["Sc", "4i", 0, 0.2003, 0], ["Al", "4g", 0.318, 0, 0], ["B", "4h", 0.1195, 0, 0.5], ["B", "4j", 0, 0.4055, 0.5], ["B", "8q", 0.2241, 0.3397, 0.5]]}}, "notes_on_the_results": {"notes": ["Another structure of this formula, one built by analogy with a form of LuAlB₄, in space group Pbam, lies 5 meV per atom below the crystal, which counts as a tie, and has nearly the same volume.", "The relaxed crystal is itself among the listed phases, one built by analogy with a form of LuAlB₄.", "No moments survive from a start with parallel spins.", "Its electrons could fill whole bands, but these overlap the next by at least 1.54 eV."]}, "run_times": {"relaxation_and_ground_state": ["The learned potential PET-MAD, first guess at the structure, which DFT may not use (12 atoms): 12 s on 4 vCPUs (AMD EPYC).", "r²SCAN single point, 4 runs (12 atoms): from 7 s (80 k-points, spin-polarised) to 16 s (784 k-points) on 4 vCPUs (AMD EPYC), summing to 40 s.", "r²SCAN relaxation, 2 runs (12 atoms): 8 s (336 k-points, 7 steps) and 8 s (784 k-points, 4 steps) on 16 vCPUs (AMD EPYC).", "r²SCAN single point with band energies (12 atoms, 384 k-points, bands at 322 k-points): 8 s on 16 vCPUs (AMD EPYC).", "Together these used 9.9 vCPU-minutes."]}}